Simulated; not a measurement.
{"formula": "Er(SeO3)F", "space_group": "P2_1/c", "property": "electronic permittivity and Born charges", "method": {"name": "HSE06 perturbation theory, with the ions held, on the structure from r²SCAN", "program": "our DFT code", "known_error": "In our tests of HSE06 on 19 crystals without moments, the electronic permittivity was typically 2% from the measured one, and at worst 35% too low, but no tested crystal had 4f in the core."}, "notes": ["The indices and the reflectance, at normal incidence, hold well below the gap and above the vibrations, and the polarisability is by Clausius and Mossotti's relation. A single permittivity is a mean over directions, and the single index and the reflectance follow from the mean electronic permittivity. The principal indices are listed lowest first, and the birefringence is their spread.", "Tensors have x along a and y in the plane of a and b, and a Born tensor is that of the atom at its site's listed position, with a row for each direction of the field. An element's sites are numbered in the structure's order.", "The structure's stability wasn't tested in HSE06.", "The remaining notes are on the crystal's structure and ground state.", "Er is calculated as trivalent, with its 4f electrons held in the core, so their moment and levels are left out. Its PAW file is pslibrary's, regenerated with an added f projector that was set by agreement with VASP.", "The gap in r²SCAN is usually too narrow, but the 4f levels that are left out, above all Pr's and Tb's, can really lie inside a wide gap, and make the real one narrower still."], "structure": {"cell": {"a": 6.526, "b": 6.854, "c": 7.105, "beta": 98.58}, "sites": [["Er", "4e", 0.1377, 0.1413, 0.3245], ["Se", "4e", 0.3532, 0.6188, 0.2899], ["O", "4e", 0.1749, 0.0315, 0.6486], ["O", "4e", 0.1778, 0.6932, 0.7799], ["O", "4e", 0.4836, 0.1851, 0.361], ["F", "4e", 0.1636, 0.1179, 0.0252]], "relaxed_in": "r²SCAN", "starting_structure": "a calculated one from the Materials Project"}, "values": {"electronic_permittivity": 3.27, "refractive_index": 1.81, "principal_refractive_indices": [1.732, 1.805, 1.882], "birefringence": 0.15, "reflectance_below_the_gap": 0.083, "electronic_polarisability_Å3_per_formula_unit": 8.07, "electronic_permittivity_tensor": [[3.53, 0, -0.07], [0, 3.26, 0], [-0.07, 0, 3.01]], "born_charges_e": [{"site": "Er", "mean": 4.02, "tensor": [[4.41, 0.02, 0.07], [0.06, 3.88, -0.23], [-0.23, 0.23, 3.77]]}, {"site": "Se", "mean": 2.94, "tensor": [[3.47, 0.11, -0.38], [0.28, 2.91, 0.26], [-0.19, 0.32, 2.43]]}, {"site": "O1", "mean": -1.93, "tensor": [[-2.0, 0.16, -0.48], [0.67, -1.93, 0.72], [-0.32, 0.29, -1.88]]}, {"site": "O2", "mean": -1.8, "tensor": [[-2.08, -0.59, -0.28], [-0.68, -2.38, 0.04], [0.12, 0.44, -0.93]]}, {"site": "O3", "mean": -1.8, "tensor": [[-2.81, 0.35, 0.9], [0.19, -1.13, -0.33], [0.34, -0.29, -1.46]]}, {"site": "F", "mean": -1.42, "tensor": [[-0.99, 0.04, 0.18], [0.07, -1.35, 0.26], [0.28, 0.12, -1.93]]}]}, "ground_state": {"method": "r²SCAN", "program": "our DFT code", "energy_above_hull_meV_per_atom": 0, "magnetic_order_without_4f_moments": "none"}, "run_times": {"this_property": ["Our DFT code, HSE06 single point (24 atoms, 12 k-points): 58 s on 16 vCPUs (AMD EPYC).", "Our DFT code, HSE06 DFPT permittivity and Born charges with their ground state (24 atoms, 12 k-points): 7.7 min on 16 vCPUs (AMD EPYC).", "Together these used 2.3 vCPU-hours."]}}